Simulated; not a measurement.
{"material": "amorphous Al₀.₉Ti₀.₁O₁.₅₅ on 4H-SiC", "family": "amorphous insulators on GaN and silicon carbide", "design": {"channel": "4H-SiC", "host": "Al", "guest": "Ti", "share": 0.1, "nitrogen": 0}, "what": "one periodic stack of amorphous Al₀.₉Ti₀.₁O₁.₅₅ and 4H-SiC(0001), with two interfaces", "formula": "Al40Ti4C120H24O80Si120", "method": "Quenched from the melt with the learned potential PET-MAD, and partly relaxed in r²SCAN with the channel's inner planes held. The barriers use this stack's line-up, HSE06 edges for the channel, and dielectric-dependent PBE0 edges for the vibrating glass. The channel is two mirrored halves, whose backs are capped with hydrogen and face each other across a gap.", "check_against_measurements": {"summary": "Barriers for holes were compared with 18 photoemission values from three groups, mostly of simple oxides on GaN. A change of insulator within one group's values was 0.63 eV off, against 1.03 eV for predicting no change, but among the metal oxides alone it was hardly better than predicting no change. Barriers for electrons failed the same check (1.6 eV off, no better than no change), and oxynitrides, the interface's own dipole and the other properties are unchecked.", "properties": {"barrier for holes": {"bar": "missed, with an error in a change of 0.63 eV, where 0.5 was allowed and predicting no change gives 1.03", "least_change_taken_as_resolved": "0.65 eV"}}, "failed": {"barrier for electrons": "an error in a change of 1.63 eV, against a bar of 0.50 and 1.60 for predicting no change"}}, "known_limit": "Against 12 measured cases on GaN and SiC, ten of this method's conduction edges were within about 0.8 eV, as often high as low. MgO's was about 3 eV too low, and that of an oxide of Al and Ti 1.5 eV too high. So a change in the barrier for electrons between insulators was no better than predicting none.", "caveats": ["By our own rule, a cell is partly crystallised if its cations' strongest Bragg peak is over half a perfect crystal's. Glassy ones have 0.15 to 0.4 of it, and some lie between.", "The hybrid's gaps of these glasses can miss those of real films by about 2 eV either way. Silica's is 9.9 eV against a measured 8.9 (Afanas'ev and Stesmans, 2000), and MgO's barriers on GaN are 2.3 eV for holes and 0.1 for electrons, against a measured 1.2 and 2.8 (Supardan and colleagues, 2019)."], "why_null": "On GaN, this method put the conduction edge about 3 eV too low for MgO, and 1.5 eV too high for an oxide of Al and Ti, so it gives no barrier for electrons for insulators like those.", "against_photoemission": "This very pair wasn't compared. In the check's Al₂O₃ on 4H-SiC, the insulator's conduction edge over the channel's valence edge is 0.82 eV below one group's measured value, and the barrier for holes is 0.71 eV above one group's measured value. This design may miss by another amount.", "quench_ps": 13.8, "partly_crystallised": false, "strongest_bragg_peak_of_the_cations": 0.24, "barriers_ev": {"electrons": null, "holes": 3.093}, "r2scan_gap_at_one_k_point_ev": 1.781, "largest_force_left_ev_angstrom": 0.05, "structure_from_learned_potential": {"lattice_angstrom": [[9.228, 5.328, 0.0], [-9.228, 5.328, 0.0], [0.0, 0.0, 44.599]], "sites_fractional": [["Si", 0.0014, 0.5013, 0.6143], ["Si", 0.166, 0.8351, 0.6144], ["Si", 0.996, 0.9959, 0.6158], ["Si", 0.17, 0.3371, 0.6158], ["Si", 0.3331, 0.6691, 0.6134], ["Si", 0.3368, 0.1681, 0.617], ["Si", 0.4998, 0.5006, 0.616], ["Si", 0.6672, 0.8371, 0.6144], ["Si", 0.5012, 0.0045, 0.6123], ["Si", 0.6661, 0.3367, 0.6145], ["Si", 0.8329, 0.6679, 0.6146], ["Si", 0.8344, 0.1754, 0.6166], ["C", 0.1665, 0.6679, 0.6002], ["C", 0.3334, 0.003, 0.6005], ["C", 0.1679, 0.1669, 0.6031], ["C", 0.3356, 0.5028, 0.6008], ["C", 0.4997, 0.8358, 0.5999], ["C", 0.4993, 0.3347, 0.6009], ["C", 0.6657, 0.6679, 0.601], ["C", 0.8334, 0.0053, 0.6015], ["C", 0.6672, 0.1712, 0.6002], ["C", 0.8339, 0.5012, 0.6009], ["C", 0.9988, 0.8324, 0.6], ["C", 0.0036, 0.336, 0.6007], ["Si", 0.1663, 0.6666, 0.5579], ["Si", 0.3331, 0.0011, 0.5581], ["Si", 0.167, 0.1666, 0.5592], ["Si", 0.3338, 0.5003, 0.5583], ["Si", 0.5, 0.8336, 0.5577], ["Si", 0.4995, 0.3333, 0.5584], ["Si", 0.6663, 0.6667, 0.5584], ["Si", 0.8335, 0.0014, 0.5588], ["Si", 0.6671, 0.1677, 0.558], ["Si", 0.8334, 0.5001, 0.5582], ["Si", 0.9995, 0.833, 0.5581], ["Si", 0.0007, 0.3334, 0.5584], ["C", 0.1667, 0.5, 0.544], ["C", 0.3333, 0.8333, 0.544], ["C", 0.1667, 1.0, 0.544], ["C", 0.3333, 0.3333, 0.544], ["C", 0.5, 0.6667, 0.544], ["C", 0.5, 0.1667, 0.544], ["C", 0.6667, 0.5, 0.544], ["C", 0.8333, 0.8333, 0.544], ["C", 0.6667, 1.0, 0.544], ["C", 0.8333, 0.3333, 0.544], ["C", 0.0, 0.6667, 0.544], ["C", 0.0, 0.1667, 0.544], ["Si", 0.1667, 0.5, 0.5015], ["Si", 0.3333, 0.8333, 0.5015], ["Si", 0.1667, 1.0, 0.5015], ["Si", 0.3333, 0.3333, 0.5015], ["Si", 0.5, 0.6667, 0.5015], ["Si", 0.5, 0.1667, 0.5015], ["Si", 0.6667, 0.5, 0.5015], ["Si", 0.8333, 0.8333, 0.5015], ["Si", 0.6667, 1.0, 0.5015], ["Si", 0.8333, 0.3333, 0.5015], ["Si", 0.0, 0.6667, 0.5015], ["Si", 0.0, 0.1667, 0.5015], ["C", 0.1667, 0.6667, 0.4874], ["C", 0.3333, 0.0, 0.4874], ["C", 0.1667, 0.1667, 0.4874], ["C", 0.3333, 0.5, 0.4874], ["C", 0.5, 0.8333, 0.4874], ["C", 0.5, 0.3333, 0.4874], ["C", 0.6667, 0.6667, 0.4874], ["C", 0.8333, 0.0, 0.4874], ["C", 0.6667, 0.1667, 0.4874], ["C", 0.8333, 0.5, 0.4874], ["C", 0.0, 0.8333, 0.4874], ["C", 0.0, 0.3333, 0.4874], ["Si", 0.1667, 0.6667, 0.4451], ["Si", 0.3333, 0.0, 0.4451], ["Si", 0.1667, 0.1667, 0.4451], ["Si", 0.3333, 0.5, 0.4451], ["Si", 0.5, 0.8333, 0.4451], ["Si", 0.5, 0.3333, 0.4451], ["Si", 0.6667, 0.6667, 0.4451], ["Si", 0.8333, 0.0, 0.4451], ["Si", 0.6667, 0.1667, 0.4451], ["Si", 0.8333, 0.5, 0.4451], ["Si", 0.0, 0.8333, 0.4451], ["Si", 0.0, 0.3333, 0.4451], ["C", 1.0, 0.5, 0.4311], ["C", 0.1667, 0.8333, 0.4311], ["C", 0.0, 0.0, 0.4311], ["C", 0.1667, 0.3333, 0.4311], ["C", 0.3333, 0.6667, 0.4311], ["C", 0.3333, 0.1667, 0.4311], ["C", 0.5, 0.5, 0.4311], ["C", 0.6667, 0.8333, 0.4311], ["C", 0.5, 1.0, 0.4311], ["C", 0.6667, 0.3333, 0.4311], ["C", 0.8333, 0.6667, 0.4311], ["C", 0.8333, 0.1667, 0.4311], ["Si", 1.0, 0.5, 0.3886], ["Si", 0.1667, 0.8333, 0.3886], ["Si", 0.0, 0.0, 0.3886], ["Si", 0.1667, 0.3333, 0.3886], ["Si", 0.3333, 0.6667, 0.3886], ["Si", 0.3333, 0.1667, 0.3886], ["Si", 0.5, 0.5, 0.3886], ["Si", 0.6667, 0.8333, 0.3886], ["Si", 0.5, 1.0, 0.3886], ["Si", 0.6667, 0.3333, 0.3886], ["Si", 0.8333, 0.6667, 0.3886], ["Si", 0.8333, 0.1667, 0.3886], ["C", 0.1667, 0.6667, 0.3745], ["C", 0.3333, 0.0, 0.3745], ["C", 0.1667, 0.1667, 0.3745], ["C", 0.3333, 0.5, 0.3745], ["C", 0.5, 0.8333, 0.3745], ["C", 0.5, 0.3333, 0.3745], ["C", 0.6667, 0.6667, 0.3745], ["C", 0.8333, 0.0, 0.3745], ["C", 0.6667, 0.1667, 0.3745], ["C", 0.8333, 0.5, 0.3745], ["C", 0.0, 0.8333, 0.3745], ["C", 0.0, 0.3333, 0.3745], ["H", 0.1667, 0.6667, 0.3505], ["H", 0.3333, 0.0, 0.3505], ["H", 0.1667, 0.1667, 0.3505], ["H", 0.3333, 0.5, 0.3505], ["H", 0.5, 0.8333, 0.3505], ["H", 0.5, 0.3333, 0.3505], ["H", 0.6667, 0.6667, 0.3505], ["H", 0.8333, 0.0, 0.3505], ["H", 0.6667, 0.1667, 0.3505], ["H", 0.8333, 0.5, 0.3505], ["H", 0.0, 0.8333, 0.3505], ["H", 0.0, 0.3333, 0.3505], ["Si", 0.0023, 0.5029, 0.0019], ["Si", 0.1666, 0.8355, 0.0006], ["Si", 0.0027, 0.0033, 0.9991], ["Si", 0.1649, 0.333, 0.9992], ["Si", 0.3344, 0.6682, 0.9999], ["Si", 0.3379, 0.1724, 0.9998], ["Si", 0.5056, 0.5021, 0.0004], ["Si", 0.6603, 0.8298, 0.9998], ["Si", 0.5006, 0.0058, 0.9984], ["Si", 0.673, 0.337, 0.0008], ["Si", 0.8359, 0.6726, 0.9997], ["Si", 0.8346, 0.1694, 1.0], ["C", 0.1681, 0.6689, 0.0148], ["C", 0.3336, 0.0037, 0.0134], ["C", 0.1685, 0.1683, 0.0133], ["C", 0.3353, 0.5002, 0.0129], ["C", 0.4985, 0.8373, 0.0136], ["C", 0.5038, 0.3355, 0.014], ["C", 0.6683, 0.6681, 0.0146], ["C", 0.8333, 0.9998, 0.0123], ["C", 0.6677, 0.1677, 0.0144], ["C", 0.8369, 0.5062, 0.0144], ["C", 0.0013, 0.8379, 0.0139], ["C", 0.0015, 0.3356, 0.0147], ["Si", 0.167, 0.667, 0.0568], ["Si", 0.3336, 0.0008, 0.0562], ["Si", 0.1668, 0.1665, 0.0562], ["Si", 0.3336, 0.5, 0.056], ["Si", 0.4997, 0.8344, 0.0561], ["Si", 0.5005, 0.3335, 0.0565], ["Si", 0.6669, 0.6667, 0.0566], ["Si", 0.8333, 0.9998, 0.0558], ["Si", 0.6666, 0.1664, 0.0564], ["Si", 0.8339, 0.5012, 0.0567], ["Si", 0.0001, 0.8344, 0.0564], ["Si", 0.0003, 0.3338, 0.0567], ["C", 0.1667, 0.5, 0.0704], ["C", 0.3333, 0.8333, 0.0704], ["C", 0.1667, 1.0, 0.0704], ["C", 0.3333, 0.3333, 0.0704], ["C", 0.5, 0.6667, 0.0704], ["C", 0.5, 0.1667, 0.0704], ["C", 0.6667, 0.5, 0.0704], ["C", 0.8333, 0.8333, 0.0704], ["C", 0.6667, 1.0, 0.0704], ["C", 0.8333, 0.3333, 0.0704], ["C", 0.0, 0.6667, 0.0704], ["C", 0.0, 0.1667, 0.0704], ["Si", 0.1667, 0.5, 0.1129], ["Si", 0.3333, 0.8333, 0.1129], ["Si", 0.1667, 1.0, 0.1129], ["Si", 0.3333, 0.3333, 0.1129], ["Si", 0.5, 0.6667, 0.1129], ["Si", 0.5, 0.1667, 0.1129], ["Si", 0.6667, 0.5, 0.1129], ["Si", 0.8333, 0.8333, 0.1129], ["Si", 0.6667, 1.0, 0.1129], ["Si", 0.8333, 0.3333, 0.1129], ["Si", 0.0, 0.6667, 0.1129], ["Si", 0.0, 0.1667, 0.1129], ["C", 0.1667, 0.6667, 0.1271], ["C", 0.3333, 0.0, 0.1271], ["C", 0.1667, 0.1667, 0.1271], ["C", 0.3333, 0.5, 0.1271], ["C", 0.5, 0.8333, 0.1271], ["C", 0.5, 0.3333, 0.1271], ["C", 0.6667, 0.6667, 0.1271], ["C", 0.8333, 0.0, 0.1271], ["C", 0.6667, 0.1667, 0.1271], ["C", 0.8333, 0.5, 0.1271], ["C", 0.0, 0.8333, 0.1271], ["C", 0.0, 0.3333, 0.1271], ["Si", 0.1667, 0.6667, 0.1694], ["Si", 0.3333, 0.0, 0.1694], ["Si", 0.1667, 0.1667, 0.1694], ["Si", 0.3333, 0.5, 0.1694], ["Si", 0.5, 0.8333, 0.1694], ["Si", 0.5, 0.3333, 0.1694], ["Si", 0.6667, 0.6667, 0.1694], ["Si", 0.8333, 0.0, 0.1694], ["Si", 0.6667, 0.1667, 0.1694], ["Si", 0.8333, 0.5, 0.1694], ["Si", 0.0, 0.8333, 0.1694], ["Si", 0.0, 0.3333, 0.1694], ["C", 1.0, 0.5, 0.1834], ["C", 0.1667, 0.8333, 0.1834], ["C", 0.0, 0.0, 0.1834], ["C", 0.1667, 0.3333, 0.1834], ["C", 0.3333, 0.6667, 0.1834], ["C", 0.3333, 0.1667, 0.1834], ["C", 0.5, 0.5, 0.1834], ["C", 0.6667, 0.8333, 0.1834], ["C", 0.5, 1.0, 0.1834], ["C", 0.6667, 0.3333, 0.1834], ["C", 0.8333, 0.6667, 0.1834], ["C", 0.8333, 0.1667, 0.1834], ["Si", 1.0, 0.5, 0.2258], ["Si", 0.1667, 0.8333, 0.2258], ["Si", 0.0, 0.0, 0.2258], ["Si", 0.1667, 0.3333, 0.2258], ["Si", 0.3333, 0.6667, 0.2258], ["Si", 0.3333, 0.1667, 0.2258], ["Si", 0.5, 0.5, 0.2258], ["Si", 0.6667, 0.8333, 0.2258], ["Si", 0.5, 1.0, 0.2258], ["Si", 0.6667, 0.3333, 0.2258], ["Si", 0.8333, 0.6667, 0.2258], ["Si", 0.8333, 0.1667, 0.2258], ["C", 0.1667, 0.6667, 0.24], ["C", 0.3333, 0.0, 0.24], ["C", 0.1667, 0.1667, 0.24], ["C", 0.3333, 0.5, 0.24], ["C", 0.5, 0.8333, 0.24], ["C", 0.5, 0.3333, 0.24], ["C", 0.6667, 0.6667, 0.24], ["C", 0.8333, 0.0, 0.24], ["C", 0.6667, 0.1667, 0.24], ["C", 0.8333, 0.5, 0.24], ["C", 0.0, 0.8333, 0.24], ["C", 0.0, 0.3333, 0.24], ["H", 0.1667, 0.6667, 0.264], ["H", 0.3333, 0.0, 0.264], ["H", 0.1667, 0.1667, 0.264], ["H", 0.3333, 0.5, 0.264], ["H", 0.5, 0.8333, 0.264], ["H", 0.5, 0.3333, 0.264], ["H", 0.6667, 0.6667, 0.264], ["H", 0.8333, 0.0, 0.264], ["H", 0.6667, 0.1667, 0.264], ["H", 0.8333, 0.5, 0.264], ["H", 0.0, 0.8333, 0.264], ["H", 0.0, 0.3333, 0.264], ["Al", 0.3004, 0.4282, 0.8912], ["O", 0.4844, 0.361, 0.7015], ["O", 0.9046, 0.2666, 0.8537], ["O", 0.8293, 0.3189, 0.9098], ["O", 0.5522, 0.0314, 0.7535], ["Al", 0.8502, 0.6069, 0.8536], ["O", 0.5457, 0.6761, 0.8119], ["Al", 0.6652, 0.288, 0.8901], ["O", 0.2605, 0.8755, 0.7526], ["O", 0.8312, 0.2063, 0.6518], ["Al", 0.8266, 0.5198, 0.7374], ["Al", 0.8137, 0.1277, 0.8285], ["O", 0.8194, 0.8103, 0.7958], ["O", 0.7004, 0.2128, 0.8111], ["Ti", 0.3458, 0.579, 0.8245], ["O", 0.4619, 0.5322, 0.9128], ["Al", 0.0216, 0.2617, 0.7226], ["O", 0.3382, 0.6829, 0.651], ["O", 0.6816, 0.8343, 0.752], ["O", 0.5259, 0.8457, 0.7041], ["O", 0.3645, 0.9771, 0.6995], ["O", 0.1496, 0.3113, 0.9632], ["O", 0.6664, 0.3432, 0.6521], ["O", 0.9581, 0.116, 0.9062], ["O", 0.1264, 0.4245, 0.8943], ["O", 0.8431, 0.1612, 0.7427], ["O", 0.254, 0.3974, 0.805], ["Al", 0.6414, 0.6721, 0.7722], ["Al", 0.425, 0.101, 0.9378], ["Al", 0.2377, 0.8331, 0.821], ["Ti", 0.1592, 0.5284, 0.6795], ["O", 0.1568, 0.8183, 0.9641], ["O", 0.3582, 0.1743, 0.6546], ["Al", 0.6971, 0.3721, 0.8213], ["O", 0.6981, 0.6823, 0.6969], ["O", 0.0041, 0.5042, 0.9632], ["Al", 0.0338, 0.0213, 0.7148], ["O", 0.8408, 0.6912, 0.9631], ["O", 0.1387, 0.2026, 0.7033], ["Al", 0.4978, 0.3425, 0.7416], ["O", 0.8456, 0.19, 0.9638], ["Al", 0.4874, 0.1333, 0.6759], ["O", 0.3576, 0.1777, 0.7537], ["Al", 0.8413, 0.3388, 0.9489], ["O", 0.0021, 0.4977, 0.6514], ["Al", 0.9091, 0.8368, 0.9384], ["O", 0.7993, 0.7408, 0.8569], ["O", 0.2406, 0.6808, 0.8045], ["Al", 0.3194, 0.346, 0.6798], ["Al", 0.8268, 0.0031, 0.7698], ["O", 0.8541, 0.9529, 0.7019], ["Al", 0.8714, 0.8205, 0.6761], ["O", 0.5707, 0.1182, 0.8742], ["Al", 0.1404, 0.5879, 0.8796], ["Ti", 0.1254, 0.2217, 0.7829], ["O", 0.2966, 0.6416, 0.858], ["Al", 0.1827, 0.6933, 0.7659], ["O", 0.9884, 0.377, 0.7001], ["O", 0.3062, 0.9977, 0.909], ["O", 0.354, 0.1903, 0.9621], ["O", 0.5309, 0.2768, 0.9175], ["Al", 0.1685, 0.6707, 0.9497], ["O", 0.8398, 0.5598, 0.8149], ["O", 0.7498, 0.7939, 0.9162], ["O", 0.6556, 0.1936, 0.6969], ["Al", 0.4983, 0.8408, 0.6651], ["Al", 0.6898, 0.1872, 0.7349], ["O", 0.3283, 0.6813, 0.748], ["Al", 0.0911, 0.175, 0.9356], ["O", 0.6492, 0.8361, 0.6509], ["O", 0.3532, 0.1897, 0.8578], ["O", 0.2584, 0.2731, 0.9146], ["O", 0.5338, 0.3607, 0.8107], ["O", 0.6746, 0.3417, 0.7487], ["Al", 0.6786, 0.8236, 0.7126], ["O", 0.4937, 0.0228, 0.9621], ["O", 0.6857, 0.9743, 0.8024], ["Al", 0.4096, 0.8828, 0.7301], ["O", 0.2185, 0.1367, 0.8022], ["Al", 0.656, 0.5109, 0.6782], ["O", 0.0057, 0.8749, 0.9033], ["O", 0.5022, 0.0011, 0.65], ["O", 0.794, 0.9679, 0.8532], ["O", 0.1786, 0.6821, 0.6988], ["Al", 0.5688, 0.0472, 0.7934], ["Al", 0.2725, 0.0224, 0.7767], ["Al", 0.1826, 0.8463, 0.6882], ["O", 0.8019, 0.4893, 0.6984], ["O", 0.0086, 0.0053, 0.96], ["O", 0.4974, 0.4846, 0.6531], ["O", 0.1933, 0.3597, 0.6524], ["Al", 0.1461, 0.8364, 0.8931], ["O", 0.948, 0.1483, 0.7998], ["Al", 0.8232, 0.3431, 0.6753], ["O", 0.3151, 0.6608, 0.9636], ["Al", 0.7253, 0.8154, 0.8278], ["O", 0.7188, 0.4217, 0.8618], ["O", 0.363, 0.4444, 0.8541], ["Al", 0.3894, 0.0607, 0.8725], ["Al", 0.9463, 0.2628, 0.8901], ["O", 0.8176, 0.6616, 0.6515], ["O", 0.4823, 0.5101, 0.754], ["O", 0.5199, 0.5023, 0.963], ["Al", 0.3259, 0.5174, 0.7398], ["O", 0.0183, 0.6491, 0.8685], ["O", 0.771, 0.6245, 0.7587], ["Al", 0.9175, 0.703, 0.7867], ["O", 0.2503, 0.8899, 0.8583], ["O", 0.1019, 0.8369, 0.7983], ["Al", 0.589, 0.6697, 0.9373], ["O", 0.0126, 0.0526, 0.7541], ["Ti", 0.3611, 0.2974, 0.8276], ["Al", 0.4315, 0.3591, 0.9342], ["O", 0.9919, 0.6031, 0.7598], ["O", 0.634, 0.8026, 0.9644], ["O", 0.2999, 0.4909, 0.7005], ["O", 0.1541, 0.3616, 0.7515], ["O", 0.3899, 0.9943, 0.8049], ["O", 0.6964, 0.3462, 0.9649], ["O", 0.1687, 0.8373, 0.6501], ["Al", 0.8539, 0.8949, 0.8837], ["O", 0.9769, 0.9659, 0.651], ["O", 0.0386, 0.8675, 0.7016], ["O", 0.1736, 0.6998, 0.9116]]}, "structure_after_r2scan": {"lattice_angstrom": [[9.228, 5.328, 0.0], [-9.228, 5.328, 0.0], [0.0, 0.0, 44.599]], "sites_fractional": [["Si", 0.0023, 0.4996, 0.6139], ["Si", 0.1661, 0.833, 0.614], ["Si", 0.9966, 0.9941, 0.6153], ["Si", 0.1703, 0.336, 0.6155], ["Si", 0.3326, 0.6666, 0.613], ["Si", 0.3372, 0.1663, 0.6166], ["Si", 0.5003, 0.4989, 0.6154], ["Si", 0.6672, 0.8351, 0.6142], ["Si", 0.5009, 0.0024, 0.6121], ["Si", 0.6669, 0.3354, 0.614], ["Si", 0.8336, 0.666, 0.6138], ["Si", 0.8345, 0.1727, 0.616], ["C", 0.1668, 0.6664, 0.6], ["C", 0.3334, 0.0011, 0.6004], ["C", 0.168, 0.1656, 0.6031], ["C", 0.3359, 0.5012, 0.6005], ["C", 0.4999, 0.8341, 0.5998], ["C", 0.4997, 0.3333, 0.6006], ["C", 0.6663, 0.6668, 0.6008], ["C", 0.8336, 0.0033, 0.6014], ["C", 0.667, 0.1691, 0.6001], ["C", 0.8349, 0.4999, 0.6005], ["C", 0.9995, 0.831, 0.5996], ["C", 0.0036, 0.334, 0.6005], ["Si", 0.1663, 0.6662, 0.5578], ["Si", 0.3331, 0.0008, 0.558], ["Si", 0.167, 0.1664, 0.5592], ["Si", 0.3339, 0.5001, 0.5581], ["Si", 0.4999, 0.8333, 0.5576], ["Si", 0.4996, 0.3329, 0.5583], ["Si", 0.6663, 0.6665, 0.5583], ["Si", 0.8334, 0.001, 0.5587], ["Si", 0.6669, 0.1673, 0.5579], ["Si", 0.8337, 0.4999, 0.558], ["Si", 0.9996, 0.8326, 0.5579], ["Si", 0.0008, 0.333, 0.5583], ["C", 0.1667, 0.5, 0.544], ["C", 0.3333, 0.8333, 0.544], ["C", 0.1667, 1.0, 0.544], ["C", 0.3333, 0.3333, 0.544], ["C", 0.5, 0.6667, 0.544], ["C", 0.5, 0.1667, 0.544], ["C", 0.6667, 0.5, 0.544], ["C", 0.8333, 0.8333, 0.544], ["C", 0.6667, 1.0, 0.544], ["C", 0.8333, 0.3333, 0.544], ["C", 0.0, 0.6667, 0.544], ["C", 0.0, 0.1667, 0.544], ["Si", 0.1667, 0.5, 0.5015], ["Si", 0.3333, 0.8333, 0.5015], ["Si", 0.1667, 1.0, 0.5015], ["Si", 0.3333, 0.3333, 0.5015], ["Si", 0.5, 0.6667, 0.5015], ["Si", 0.5, 0.1667, 0.5015], ["Si", 0.6667, 0.5, 0.5015], ["Si", 0.8333, 0.8333, 0.5015], ["Si", 0.6667, 1.0, 0.5015], ["Si", 0.8333, 0.3333, 0.5015], ["Si", 0.0, 0.6667, 0.5015], ["Si", 0.0, 0.1667, 0.5015], ["C", 0.1667, 0.6667, 0.4874], ["C", 0.3333, 0.0, 0.4874], ["C", 0.1667, 0.1667, 0.4874], ["C", 0.3333, 0.5, 0.4874], ["C", 0.5, 0.8333, 0.4874], ["C", 0.5, 0.3333, 0.4874], ["C", 0.6667, 0.6667, 0.4874], ["C", 0.8333, 0.0, 0.4874], ["C", 0.6667, 0.1667, 0.4874], ["C", 0.8333, 0.5, 0.4874], ["C", 0.0, 0.8333, 0.4874], ["C", 0.0, 0.3333, 0.4874], ["Si", 0.1667, 0.6667, 0.4451], ["Si", 0.3333, 0.0, 0.4451], ["Si", 0.1667, 0.1667, 0.4451], ["Si", 0.3333, 0.5, 0.4451], ["Si", 0.5, 0.8333, 0.4451], ["Si", 0.5, 0.3333, 0.4451], ["Si", 0.6667, 0.6667, 0.4451], ["Si", 0.8333, 0.0, 0.4451], ["Si", 0.6667, 0.1667, 0.4451], ["Si", 0.8333, 0.5, 0.4451], ["Si", 0.0, 0.8333, 0.4451], ["Si", 0.0, 0.3333, 0.4451], ["C", 1.0, 0.5, 0.4311], ["C", 0.1667, 0.8333, 0.4311], ["C", 0.0, 0.0, 0.4311], ["C", 0.1667, 0.3333, 0.4311], ["C", 0.3333, 0.6667, 0.4311], ["C", 0.3333, 0.1667, 0.4311], ["C", 0.5, 0.5, 0.4311], ["C", 0.6667, 0.8333, 0.4311], ["C", 0.5, 1.0, 0.4311], ["C", 0.6667, 0.3333, 0.4311], ["C", 0.8333, 0.6667, 0.4311], ["C", 0.8333, 0.1667, 0.4311], ["Si", 1.0, 0.5, 0.3886], ["Si", 0.1667, 0.8333, 0.3886], ["Si", 0.0, 0.0, 0.3886], ["Si", 0.1667, 0.3333, 0.3886], ["Si", 0.3333, 0.6667, 0.3886], ["Si", 0.3333, 0.1667, 0.3886], ["Si", 0.5, 0.5, 0.3886], ["Si", 0.6667, 0.8333, 0.3886], ["Si", 0.5, 1.0, 0.3886], ["Si", 0.6667, 0.3333, 0.3886], ["Si", 0.8333, 0.6667, 0.3886], ["Si", 0.8333, 0.1667, 0.3886], ["C", 0.1667, 0.6667, 0.3745], ["C", 0.3333, 0.0, 0.3745], ["C", 0.1667, 0.1667, 0.3745], ["C", 0.3333, 0.5, 0.3745], ["C", 0.5, 0.8333, 0.3745], ["C", 0.5, 0.3333, 0.3745], ["C", 0.6667, 0.6667, 0.3745], ["C", 0.8333, 0.0, 0.3745], ["C", 0.6667, 0.1667, 0.3745], ["C", 0.8333, 0.5, 0.3745], ["C", 0.0, 0.8333, 0.3745], ["C", 0.0, 0.3333, 0.3745], ["H", 0.1667, 0.6667, 0.3505], ["H", 0.3333, 0.0, 0.3505], ["H", 0.1667, 0.1667, 0.3505], ["H", 0.3333, 0.5, 0.3505], ["H", 0.5, 0.8333, 0.3505], ["H", 0.5, 0.3333, 0.3505], ["H", 0.6667, 0.6667, 0.3505], ["H", 0.8333, 0.0, 0.3505], ["H", 0.6667, 0.1667, 0.3505], ["H", 0.8333, 0.5, 0.3505], ["H", 0.0, 0.8333, 0.3505], ["H", 0.0, 0.3333, 0.3505], ["Si", 0.9989, 0.4986, 0.0022], ["Si", 0.165, 0.8328, 0.0008], ["Si", 0.0, 0.9994, 0.9993], ["Si", 0.1621, 0.3289, 0.9992], ["Si", 0.3331, 0.6649, 1.0], ["Si", 0.3344, 0.1686, 0.0002], ["Si", 0.503, 0.4986, 0.0003], ["Si", 0.658, 0.8265, 0.9995], ["Si", 0.4982, 0.0026, 0.9985], ["Si", 0.6705, 0.3341, 0.0006], ["Si", 0.8338, 0.6688, 0.9998], ["Si", 0.8324, 0.1659, 1.0], ["C", 0.1661, 0.6656, 0.0147], ["C", 0.3316, 0.0009, 0.0137], ["C", 0.1659, 0.165, 0.0135], ["C", 0.3332, 0.4969, 0.0129], ["C", 0.4971, 0.8347, 0.0135], ["C", 0.5016, 0.3326, 0.0139], ["C", 0.6662, 0.6651, 0.0144], ["C", 0.831, 0.9966, 0.0122], ["C", 0.6658, 0.165, 0.0143], ["C", 0.8344, 0.5029, 0.0145], ["C", 0.9997, 0.8349, 0.014], ["C", 0.9994, 0.3325, 0.0147], ["Si", 0.1666, 0.6663, 0.0568], ["Si", 0.3331, 0.0003, 0.0562], ["Si", 0.1663, 0.1659, 0.0562], ["Si", 0.3332, 0.4993, 0.0559], ["Si", 0.4995, 0.834, 0.056], ["Si", 0.5004, 0.3331, 0.0564], ["Si", 0.6665, 0.6662, 0.0565], ["Si", 0.8327, 0.9991, 0.0557], ["Si", 0.6662, 0.1659, 0.0563], ["Si", 0.8334, 0.5007, 0.0567], ["Si", 0.9998, 0.8339, 0.0564], ["Si", 0.0, 0.3333, 0.0567], ["C", 0.1667, 0.5, 0.0704], ["C", 0.3333, 0.8333, 0.0704], ["C", 0.1667, 1.0, 0.0704], ["C", 0.3333, 0.3333, 0.0704], ["C", 0.5, 0.6667, 0.0704], ["C", 0.5, 0.1667, 0.0704], ["C", 0.6667, 0.5, 0.0704], ["C", 0.8333, 0.8333, 0.0704], ["C", 0.6667, 1.0, 0.0704], ["C", 0.8333, 0.3333, 0.0704], ["C", 0.0, 0.6667, 0.0704], ["C", 0.0, 0.1667, 0.0704], ["Si", 0.1667, 0.5, 0.1129], ["Si", 0.3333, 0.8333, 0.1129], ["Si", 0.1667, 1.0, 0.1129], ["Si", 0.3333, 0.3333, 0.1129], ["Si", 0.5, 0.6667, 0.1129], ["Si", 0.5, 0.1667, 0.1129], ["Si", 0.6667, 0.5, 0.1129], ["Si", 0.8333, 0.8333, 0.1129], ["Si", 0.6667, 1.0, 0.1129], ["Si", 0.8333, 0.3333, 0.1129], ["Si", 0.0, 0.6667, 0.1129], ["Si", 0.0, 0.1667, 0.1129], ["C", 0.1667, 0.6667, 0.1271], ["C", 0.3333, 0.0, 0.1271], ["C", 0.1667, 0.1667, 0.1271], ["C", 0.3333, 0.5, 0.1271], ["C", 0.5, 0.8333, 0.1271], ["C", 0.5, 0.3333, 0.1271], ["C", 0.6667, 0.6667, 0.1271], ["C", 0.8333, 0.0, 0.1271], ["C", 0.6667, 0.1667, 0.1271], ["C", 0.8333, 0.5, 0.1271], ["C", 0.0, 0.8333, 0.1271], ["C", 0.0, 0.3333, 0.1271], ["Si", 0.1667, 0.6667, 0.1694], ["Si", 0.3333, 0.0, 0.1694], ["Si", 0.1667, 0.1667, 0.1694], ["Si", 0.3333, 0.5, 0.1694], ["Si", 0.5, 0.8333, 0.1694], ["Si", 0.5, 0.3333, 0.1694], ["Si", 0.6667, 0.6667, 0.1694], ["Si", 0.8333, 0.0, 0.1694], ["Si", 0.6667, 0.1667, 0.1694], ["Si", 0.8333, 0.5, 0.1694], ["Si", 0.0, 0.8333, 0.1694], ["Si", 0.0, 0.3333, 0.1694], ["C", 1.0, 0.5, 0.1834], ["C", 0.1667, 0.8333, 0.1834], ["C", 0.0, 0.0, 0.1834], ["C", 0.1667, 0.3333, 0.1834], ["C", 0.3333, 0.6667, 0.1834], ["C", 0.3333, 0.1667, 0.1834], ["C", 0.5, 0.5, 0.1834], ["C", 0.6667, 0.8333, 0.1834], ["C", 0.5, 1.0, 0.1834], ["C", 0.6667, 0.3333, 0.1834], ["C", 0.8333, 0.6667, 0.1834], ["C", 0.8333, 0.1667, 0.1834], ["Si", 1.0, 0.5, 0.2258], ["Si", 0.1667, 0.8333, 0.2258], ["Si", 0.0, 0.0, 0.2258], ["Si", 0.1667, 0.3333, 0.2258], ["Si", 0.3333, 0.6667, 0.2258], ["Si", 0.3333, 0.1667, 0.2258], ["Si", 0.5, 0.5, 0.2258], ["Si", 0.6667, 0.8333, 0.2258], ["Si", 0.5, 1.0, 0.2258], ["Si", 0.6667, 0.3333, 0.2258], ["Si", 0.8333, 0.6667, 0.2258], ["Si", 0.8333, 0.1667, 0.2258], ["C", 0.1667, 0.6667, 0.24], ["C", 0.3333, 0.0, 0.24], ["C", 0.1667, 0.1667, 0.24], ["C", 0.3333, 0.5, 0.24], ["C", 0.5, 0.8333, 0.24], ["C", 0.5, 0.3333, 0.24], ["C", 0.6667, 0.6667, 0.24], ["C", 0.8333, 0.0, 0.24], ["C", 0.6667, 0.1667, 0.24], ["C", 0.8333, 0.5, 0.24], ["C", 0.0, 0.8333, 0.24], ["C", 0.0, 0.3333, 0.24], ["H", 0.1667, 0.6667, 0.264], ["H", 0.3333, 0.0, 0.264], ["H", 0.1667, 0.1667, 0.264], ["H", 0.3333, 0.5, 0.264], ["H", 0.5, 0.8333, 0.264], ["H", 0.5, 0.3333, 0.264], ["H", 0.6667, 0.6667, 0.264], ["H", 0.8333, 0.0, 0.264], ["H", 0.6667, 0.1667, 0.264], ["H", 0.8333, 0.5, 0.264], ["H", 0.0, 0.8333, 0.264], ["H", 0.0, 0.3333, 0.264], ["Al", 0.286, 0.4219, 0.8918], ["O", 0.4917, 0.3596, 0.7003], ["O", 0.894, 0.2402, 0.854], ["O", 0.8156, 0.3006, 0.9102], ["O", 0.5479, 0.0199, 0.7528], ["Al", 0.8394, 0.581, 0.8541], ["O", 0.5206, 0.6751, 0.8253], ["Al", 0.6507, 0.269, 0.8917], ["O", 0.2551, 0.8633, 0.7533], ["O", 0.8309, 0.201, 0.6513], ["Al", 0.8456, 0.5064, 0.7352], ["Al", 0.811, 0.1054, 0.8277], ["O", 0.7781, 0.7395, 0.7975], ["O", 0.6898, 0.1881, 0.8119], ["Ti", 0.3324, 0.5597, 0.8291], ["O", 0.4505, 0.5246, 0.9128], ["Al", 0.0273, 0.2559, 0.7224], ["O", 0.3367, 0.6778, 0.6506], ["O", 0.7007, 0.8363, 0.7492], ["O", 0.5236, 0.8389, 0.7035], ["O", 0.3613, 0.9688, 0.6995], ["O", 0.1448, 0.3039, 0.9632], ["O", 0.6698, 0.3442, 0.6515], ["O", 0.9471, 0.0941, 0.9065], ["O", 0.1022, 0.3977, 0.8975], ["O", 0.8407, 0.1625, 0.7415], ["O", 0.254, 0.3793, 0.8045], ["Al", 0.6725, 0.6704, 0.7638], ["Al", 0.4114, 0.0885, 0.9387], ["Al", 0.2296, 0.8158, 0.8218], ["Ti", 0.1622, 0.5219, 0.6788], ["O", 0.1575, 0.8158, 0.9644], ["O", 0.3594, 0.172, 0.6543], ["Al", 0.6839, 0.3428, 0.8233], ["O", 0.7014, 0.6785, 0.6962], ["O", 0.9999, 0.4987, 0.9634], ["Al", 0.0361, 0.019, 0.7123], ["O", 0.8393, 0.6845, 0.9632], ["O", 0.1461, 0.2005, 0.7017], ["Al", 0.51, 0.3413, 0.7397], ["O", 0.8427, 0.1851, 0.9638], ["Al", 0.4828, 0.1252, 0.6758], ["O", 0.3761, 0.1755, 0.7519], ["Al", 0.8375, 0.3329, 0.949], ["O", 0.0058, 0.4936, 0.6511], ["Al", 0.9018, 0.8289, 0.9388], ["O", 0.7942, 0.7176, 0.8583], ["O", 0.2416, 0.6651, 0.8068], ["Al", 0.3261, 0.3464, 0.6787], ["Al", 0.8262, 0.0154, 0.7665], ["O", 0.8572, 0.9526, 0.6992], ["Al", 0.8747, 0.8151, 0.6751], ["O", 0.5599, 0.1007, 0.8753], ["Al", 0.118, 0.5611, 0.8832], ["Ti", 0.1287, 0.2167, 0.7823], ["O", 0.2779, 0.603, 0.8645], ["Al", 0.184, 0.6808, 0.7681], ["O", 0.993, 0.3707, 0.6996], ["O", 0.296, 0.9804, 0.9098], ["O", 0.3454, 0.1824, 0.9624], ["O", 0.5171, 0.2629, 0.9177], ["Al", 0.1649, 0.6649, 0.9511], ["O", 0.8297, 0.5235, 0.8157], ["O", 0.7423, 0.7808, 0.916], ["O", 0.6517, 0.1863, 0.696], ["Al", 0.495, 0.836, 0.6645], ["Al", 0.6829, 0.178, 0.734], ["O", 0.3328, 0.6769, 0.7487], ["Al", 0.0839, 0.1665, 0.9358], ["O", 0.6469, 0.8325, 0.6508], ["O", 0.3305, 0.1538, 0.8566], ["O", 0.2495, 0.2638, 0.9145], ["O", 0.5232, 0.3365, 0.8122], ["O", 0.6821, 0.3384, 0.7474], ["Al", 0.6819, 0.8243, 0.7095], ["O", 0.4892, 0.0175, 0.9623], ["O", 0.6896, 0.9634, 0.7989], ["Al", 0.4023, 0.8689, 0.7297], ["O", 0.2163, 0.1172, 0.7986], ["Al", 0.661, 0.5057, 0.6767], ["O", 0.9982, 0.8595, 0.9036], ["O", 0.4997, 0.9966, 0.6498], ["O", 0.7933, 0.9458, 0.8513], ["O", 0.1828, 0.6773, 0.6987], ["Al", 0.5643, 0.0265, 0.7931], ["Al", 0.2917, 0.0242, 0.7749], ["Al", 0.1812, 0.8378, 0.6876], ["O", 0.8101, 0.4831, 0.6966], ["O", 0.0039, 0.9979, 0.9602], ["O", 0.4986, 0.4823, 0.6525], ["O", 0.1956, 0.3611, 0.6521], ["Al", 0.136, 0.8174, 0.894], ["O", 0.9484, 0.1411, 0.7985], ["Al", 0.8243, 0.337, 0.6744], ["O", 0.3137, 0.6559, 0.9636], ["Al", 0.7118, 0.7787, 0.83], ["O", 0.7051, 0.399, 0.8629], ["O", 0.3396, 0.409, 0.8551], ["Al", 0.3784, 0.0379, 0.8735], ["Al", 0.9276, 0.2369, 0.8909], ["O", 0.8192, 0.6573, 0.6509], ["O", 0.4989, 0.5119, 0.7525], ["O", 0.515, 0.4957, 0.9627], ["Al", 0.3346, 0.5158, 0.7396], ["O", 0.005, 0.6265, 0.87], ["O", 0.8029, 0.6262, 0.7532], ["Al", 0.9085, 0.663, 0.7878], ["O", 0.2431, 0.8659, 0.8594], ["O", 0.0832, 0.7944, 0.8002], ["Al", 0.5801, 0.6618, 0.9372], ["O", 0.0096, 0.0599, 0.7506], ["Ti", 0.349, 0.2729, 0.828], ["Al", 0.421, 0.3503, 0.9343], ["O", 0.9975, 0.57, 0.7603], ["O", 0.6305, 0.7968, 0.964], ["O", 0.3073, 0.4897, 0.7003], ["O", 0.1635, 0.3579, 0.7506], ["O", 0.3843, 0.9751, 0.8046], ["O", 0.6944, 0.3432, 0.9646], ["O", 0.1684, 0.8327, 0.6497], ["Al", 0.8499, 0.8788, 0.8837], ["O", 0.9786, 0.9609, 0.6504], ["O", 0.0387, 0.8619, 0.7008], ["O", 0.1613, 0.6832, 0.9131]]}, "definitions": "The barrier for holes is the channel's valence edge less the insulator's, and that for electrons is the insulator's conduction edge less the channel's. By our own rule, the glass's valence edge passes over one filled level for every 20 anions, which in oxides usually puts it 0.2 to 0.7 eV under the highest, and with nitrogen can put it further. Its conduction edge passes over up to as many empty levels that are spread over fewer than ten atoms.", "run_times": ["r²SCAN and HSE06 on the channel's crystal (8 atoms): 8 s on 16 vCPUs (Intel Xeon).", "melt, quench and vibrations of the glass with PET-MAD, 6 runs (125 atoms): 1,057 to 2,979 s each on 4 vCPUs (AMD EPYC, Intel Xeon).", "r²SCAN relaxation of the glass in the DFT code, 6 runs (125 atoms): 115 to 722 s each on 16 vCPUs (AMD EPYC, Intel Xeon).", "levels of the glass in the DFT code, once with HSE06 and twice with dielectric-dependent PBE0, 6 runs (125 atoms): 191 to 329 s each on 16 vCPUs (AMD EPYC).", "melt and quench of the insulator on the channel with PET-MAD, 10 runs (292 atoms): 1,363 to 2,437 s each on 16 vCPUs (AMD EPYC).", "r²SCAN relaxation of the stack in the DFT code, 10 runs (388 atoms): 156 to 417 s each on 16 vCPUs (AMD EPYC, Intel Xeon)."]}